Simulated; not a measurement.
{"formula": "Nb4FeCo", "space_group": "I422", "property": "magnetocrystalline anisotropy and orbital moments", "method": {"name": "r²SCAN with spin–orbit coupling, in the projected form, by second variation, summed by tetrahedra", "program": "dft", "known_error": "On 20 ferromagnetic metals in our tests, given their measured structures and orders, it had the measured easy direction for 16 and the anisotropy constant within a factor of two for 10, but another order can reverse its sign. r²SCAN has no unique form for spins that can tilt. On 60 random magnets with small cells, in the DFT code but with smearing, older PAW data and coarser k-meshes, the spin–orbit part in its multicollinear form, which we trust less, differed from the projected form's by a median of 21%, and had the other sign for 6. In the projected form, second variation came within 10% of self-consistent runs for 56 of the 58 of those that had both."}, "notes": ["In the calculated order, spins are parallel out to 2.46 Å, and opposed in all of the Co–Fe pairs at 4.38 Å and in none of the Co–Co pairs at 4.92 Å. The real crystal's pattern can be another.", "The anisotropy is for 0 K, and includes the dipolar energy. We haven't tested the orbital moments against measurements.", "The remaining notes are on the crystal's structure and ground state.", "r²SCAN puts the magnetic metals Cr, Fe and Co too low in energy beside many of their compounds, so one that has been made can seem unstable, most of all where that element is among its competing phases.", "r²SCAN can give a metal moments that are too large, or that the real one lacks, and can choose the wrong order."], "structure": {"cell": {"a": 6.199, "c": 4.915}, "sites": [["Nb", "8j", 0.3401, 0.8401, 0.25], ["Fe", "2a", 0, 0, 0], ["Co", "2b", 0, 0, 0.5]], "relaxed_in": "r²SCAN", "starting_structure": "a calculated one from the Alexandria database"}, "values": {"anisotropy_constant_MJ_per_m3": 0.26, "anisotropy_energy_meV_per_magnetic_atom": 0.076, "easy_axis": "c", "direction_is_clear_of_the_k_point_error": false, "orbital_moments_μB": {"spins along c": {"Fe": 0.067, "Co": 0.068}, "spins along a": {"Fe": 0.047, "Co": 0.053}}}, "ground_state": {"method": "r²SCAN", "program": "dft", "energy_above_hull_meV_per_atom": 73, "magnetic_order": "antiferromagnetic"}, "notes_on_the_results": {"notes": ["Spin–orbit coupling is added to the collinear state by second variation. In r²SCAN the spin moments within atomic spheres are Fe ±1.97, Co ±0.87 μB. The magnetic atoms are taken to be those of Fe and Co.", "The easy axis comes out as c. Spins at right angles to it, along a, cost 0.076 meV per magnetic atom more, so K = 0.256 MJ/m³, to within about 0.132 from the k-points and how they are summed. K is too near its error, so which direction is easier isn't settled.", "In meV per magnetic atom, the energy along a less that along c is made of +0.135 from spin–orbit coupling in second variation with smearing, −0.078 from removing the smearing and +0.019 from the dipolar fields between the atoms (without a sample's shape). Half the change in each element's spin–orbit energy is Nb +0.167, Fe −0.049, Co +0.003. That splits what two elements cause together equally between them, and would add up to the first part if second order were exact. The shares leave out what removing the smearing adds, so they are at best a rough guide to which element causes the anisotropy.", "Orbital moments are means over a site's atoms, projected on orthogonalised (Löwdin) atomic orbitals, in second variation, and positive where parallel to the atom's spin.", "The dipolar part is summed over the spin density of the run without spin–orbit coupling. It leaves out each atom's field on itself, taking an atom to be all the points that lie nearest to it.", "In its projected form, r²SCAN sees the spin density only along the direction that is being tested, so a tilt of the spins away from that direction has no exchange field.", "The finest k-mesh has 6,750 points. The directions' energies are summed on it by tetrahedra, which have no smearing but converge more slowly with the k-mesh. The density, the spin and orbital moments and the elements' shares have a Gaussian smearing of 0.1 eV. The PAW data and the cutoff, of 561 eV, are the defaults of the DFT code."]}, "run_times": {"this_property": ["r²SCAN single point (12 atoms, 250 k-points, spin-polarised): 64 s on 4 vCPUs (Intel Xeon).", "NumPy and SciPy, dipolar sum over the spin density: 10 s on 4 vCPUs (Intel Xeon).", "r²SCAN single point with force-theorem magnetic anisotropy, continued from the converged state, 2 runs (12 atoms, 250 k-points, spin-polarised): 9.1 min (2,000-point k-mesh for the non-self-consistent bands) and 19 min (6,750-point k-mesh for the non-self-consistent bands) on 4 vCPUs (Intel Xeon).", "Together these used 1.9 vCPU-hours."]}}